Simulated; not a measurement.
{"material": "amorphous SiO₂/largely crystalline HfO₂ with an oxide layer of Dy, at 3.6×10¹⁴ cations/cm²", "family": "thinner and thicker dipole layers between amorphous silica and largely crystalline hafnia", "design": {"dopant": "Dy", "codopant": null, "share": 50, "cations": 4}, "added_cations_1e14_per_cm2": {"Dy": 3.63}, "method": "Learned potentials made this structure. NEP89 quenched the two films, and PET-MAD relaxed them, and then, with every mass set to 25 u, melted the middle of the stack at 5000 K, held it at 3200 K for 4.5 ps, cooled it to 1400 K in 9 ps and then to 100 K, and relaxed it. r²SCAN in our DFT code at 500 eV (PAW, Γ point, dipole correction) then relaxed it for up to 12 steps, towards 0.12 eV/Å. Atoms tagged 0 stayed where the potentials put them, and those tagged 2 moved as one body. The undoped stacks' and crystalline oxides' values were calculated beforehand in our DFT code, with the same PAW files. A threshold shift is the vacuum step of a blank, which is the same stack with a layer of HfO₂, less this stack's. The learned potential is poor for open 4f shells, so it melted Y in place of Dy, and only the DFT relaxation tells the two apart. There Dy is trivalent, with its 4f electrons held in the core, so their levels are left out of the gap. The blank's layer has as many cations as this one. What HSE06 adds to the blank is taken from a blank with eight. No cell was tested for whether bonds still join the silica to the hafnia.", "check_against_measurements": "At this dose the method failed its check. With La, Al and Y, mean shifts from the blank were 0.165 V off, where predicting no shift gives 0.166, though the three came out in the measured order. From the stack with no layer, which wasn't the check's zero, they were 0.05 V off. The measured values were interpolated or scaled from other doses, and the other elements and quantities are unchecked at this one. Measured with Dy alone, in other stacks: about −0.25 V from a 1 nm cap, of which an unknown share reached the interface (Van Elshocht et al., Journal of Vacuum Science and Technology B 27, 209, 2009).", "limits": "There is no silicon channel, gate metal or fixed charge, and the layer was put at the interface by hand. The potentials have no explicit long-range electrostatics. PET-MAD's energies favour large dipoles more than r²SCAN's do, so it probably exaggerates differences between layers. The slab's free faces can set its gap. The melt's height is fixed by an assumed volume for each oxide, which the added thickness mostly repeats.", "note": "This is one small glass. Its step scatters from glass to glass by 0.6 to 1.2 V, depending on the layer, so only the mean of many is a prediction. A state's shares are as our DFT code divides it among the atoms, and another division would give other shares.", "caution": "Some of these results are doubtful; see the notes after them.", "zero_of_the_shifts": "The blank only adds HfO₂ to HfO₂, which should shift nothing, yet its vacuum step lies 0.21 ± 0.05 V from that of the stack with no layer, for an unknown cause. So the zero of these shifts is unsure by about that much, and those from the blank were mostly more negative than the measured ones. This layer's mean shift is negative from the blank and positive from the stack with no layer, so the calculation doesn't show which way it moves a threshold.", "threshold_shift_of_all_cells_V": {"mean": -0.096, "standard_error": 0.072, "cells": 127, "mean_from_the_stack_with_no_layer": 0.116}, "r2SCAN": {"vacuum_step_hafnia_less_silica_eV": -2.457, "slab_gap_eV": 3.31, "highest_filled_state_shares": {"Si": 0.02, "O": 0.95, "Hf": 0.0, "Dy": 0.03}, "lowest_empty_state_shares": {"Si": 0.0, "O": 0.39, "Hf": 0.61, "Dy": 0.0}, "threshold_shift_V": 1.225, "largest_force_left_eV_per_angstrom": 0.067, "dopants": {"Dy": {"effective_coordination_number": 4.38, "oxygen_bond_angstrom": 2.184, "share_of_its_oxygens_on_Si": 0.61, "share_of_its_oxygens_on_Hf": 0.5}}, "Si_O_Si_bridges": 44, "oxygens_on_one_Si": 8, "O_O_bonds": 0}, "structure_from_the_learned_potentials": {"cell_angstrom": [10.5, 10.5, 28.0], "elements": "Si Si O O Si O Si O Si Si O O O O O O Si O O Si O O Si O O O O O Si O O O O Si O O Si Si O O Si O Si Si O O Si Si O O O O O O Si O O O O O O O Si O O Si O Si Si O O Si O O O Hf Hf O Hf Hf O Hf Hf O O O O O O Hf O O O O O O O O O Hf Hf O O O Hf Hf O O O Hf O O O O Hf O Hf O O Hf Hf O Hf Hf Hf Hf O O O O O Hf O Hf O O O O O Hf O O O Hf O Dy O Dy Dy O O O O Dy", "tags": "1010111100011110001000011011000000011001111000111010100111000110000100011122122211121221221112212221211211121222212111221211212111222211212111221111111111", "positions_angstrom": [[0.077, 3.92, 11.903], [3.743, 7.962, 6.26], [9.914, 7.799, 13.17], [6.683, 7.696, 8.155], [9.441, 6.71, 12.114], [1.252, 7.827, 9.584], [7.09, 10.172, 11.848], [2.715, 5.624, 9.295], [7.82, 4.75, 7.313], [2.595, 2.684, 7.589], [5.491, 1.182, 6.426], [1.731, 9.506, 15.13], [4.207, 4.871, 13.188], [5.891, 0.371, 12.736], [6.475, 10.023, 10.34], [7.615, 5.301, 8.831], [2.109, 6.927, 8.569], [10.08, 1.79, 8.426], [6.219, 6.791, 10.58], [6.416, 6.373, 9.039], [4.412, 10.348, 8.388], [3.906, 3.559, 7.908], [4.159, 0.345, 6.852], [8.524, 0.445, 12.041], [7.415, 8.653, 12.231], [9.396, 4.462, 7.149], [4.156, 2.472, 12.733], [4.276, 0.818, 10.748], [6.806, 7.455, 6.543], [1.114, 6.364, 7.437], [6.284, 1.548, 8.923], [2.072, 2.208, 9.026], [2.573, 7.153, 5.408], [4.028, 4.717, 9.029], [5.128, 5.672, 8.376], [0.089, 3.69, 10.253], [10.169, 8.201, 9.688], [6.64, 1.864, 7.357], [7.368, 5.939, 6.287], [9.358, 3.295, 12.723], [1.86, 0.285, 14.119], [1.494, 3.466, 12.488], [10.115, 0.196, 11.72], [9.496, 8.738, 6.615], [3.752, 9.564, 5.96], [1.523, 3.654, 6.916], [4.386, 0.902, 12.363], [0.552, 2.269, 9.641], [4.376, 4.109, 10.499], [0.493, 5.216, 5.22], [0.004, 5.527, 12.151], [6.892, 3.44, 7.08], [3.179, 0.149, 13.16], [9.544, 8.254, 8.176], [1.056, 6.641, 5.845], [9.311, 7.141, 10.543], [10.137, 9.522, 10.608], [0.448, 1.321, 10.947], [3.296, 7.754, 7.824], [2.926, 1.389, 6.699], [8.011, 1.134, 6.96], [0.427, 0.04, 13.2], [4.824, 3.875, 12.048], [10.473, 7.84, 5.663], [5.292, 7.533, 5.927], [9.605, 1.288, 6.932], [10.063, 10.273, 6.55], [5.343, 0.415, 9.592], [0.107, 3.94, 6.212], [7.954, 8.522, 6.073], [10.096, 2.412, 5.823], [6.652, 7.224, 12.089], [3.264, 2.112, 18.847], [8.126, 9.362, 15.746], [1.943, 3.948, 20.963], [8.663, 0.447, 22.345], [7.007, 2.349, 17.182], [4.661, 7.453, 20.77], [3.416, 0.449, 22.355], [6.077, 2.199, 21.244], [5.568, 7.516, 16.944], [1.948, 9.235, 17.286], [1.93, 2.034, 17.26], [9.914, 3.952, 20.759], [0.541, 0.404, 17.112], [9.913, 0.45, 20.763], [4.712, 2.203, 22.721], [5.801, 9.115, 19.11], [4.662, 0.453, 20.767], [0.83, 5.699, 21.245], [0.573, 3.834, 17.023], [8.181, 4.333, 17.664], [6.122, 0.432, 17.237], [9.911, 7.451, 20.76], [1.942, 7.451, 20.965], [3.047, 3.744, 16.906], [9.96, 2.202, 22.719], [7.52, 9.2, 22.769], [7.52, 5.695, 22.774], [7.05, 9.03, 17.291], [6.077, 9.199, 21.247], [2.461, 5.645, 15.205], [5.639, 3.874, 17.149], [2.27, 2.2, 22.78], [9.804, 7.598, 18.574], [9.856, 0.432, 18.698], [3.205, 5.583, 18.726], [2.271, 9.2, 22.779], [0.647, 9.173, 19.093], [3.415, 7.45, 22.356], [7.192, 0.449, 20.953], [4.662, 3.957, 20.769], [1.942, 0.45, 20.966], [0.294, 7.832, 16.848], [0.829, 2.199, 21.248], [5.792, 2.212, 19.135], [6.761, 5.664, 17.175], [5.756, 5.748, 19.051], [9.961, 9.196, 22.719], [8.666, 7.446, 22.346], [9.842, 3.809, 18.573], [7.519, 2.197, 22.768], [4.561, 0.415, 18.635], [4.338, 7.437, 18.645], [0.828, 9.199, 21.248], [1.938, 5.517, 17.093], [7.192, 3.95, 20.954], [3.197, 0.4, 17.045], [7.898, 6.195, 12.545], [7.475, 2.553, 15.372], [7.189, 7.447, 20.961], [3.415, 3.949, 22.356], [9.961, 5.697, 22.716], [8.665, 3.947, 22.344], [0.263, 5.737, 18.891], [0.631, 2.178, 19.087], [4.712, 5.7, 22.731], [8.669, 1.973, 18.325], [2.269, 5.7, 22.776], [4.352, 3.837, 18.668], [3.311, 9.208, 18.868], [8.59, 9.395, 18.606], [4.714, 9.202, 22.725], [6.075, 5.697, 21.252], [6.381, 3.696, 12.141], [2.594, 3.67, 14.158], [6.508, 5.575, 15.217], [7.661, 3.989, 13.749], [10.015, 8.894, 14.898], [2.904, 7.441, 17.099], [1.903, 1.674, 14.998], [8.101, 7.117, 17.674], [5.375, 7.356, 13.017], [4.571, 6.482, 14.687]]}, "structure_after_r2SCAN": {"cell_angstrom": [10.5, 10.5, 28.0], "elements": "Si Si O O Si O Si O Si Si O O O O O O Si O O Si O O Si O O O O O Si O O O O Si O O Si Si O O Si O Si Si O O Si Si O O O O O O Si O O O O O O O Si O O Si O Si Si O O Si O O O Hf Hf O Hf Hf O Hf Hf O O O O O O Hf O O O O O O O O O Hf Hf O O O Hf Hf O O O Hf O O O O Hf O Hf O O Hf Hf O Hf Hf Hf Hf O O O O O Hf O Hf O O O O O Hf O O O Hf O Dy O Dy Dy O O O O Dy", "tags": "1010111100011110001000011011000000011001111000111010100111000110000100011122122211121221221112212221211211121222212111221211212111222211212111221111111111", "positions_angstrom": [[0.144, 3.785, 11.889], [3.743, 7.962, 6.26], [9.952, 7.696, 13.032], [6.683, 7.696, 8.155], [9.448, 6.573, 12.036], [1.266, 7.833, 9.588], [7.12, 10.081, 11.78], [2.722, 5.629, 9.312], [7.82, 4.75, 7.313], [2.595, 2.684, 7.589], [5.491, 1.182, 6.426], [1.797, 9.241, 14.871], [4.327, 4.73, 13.072], [5.906, 0.195, 12.702], [6.509, 9.963, 10.275], [7.615, 5.301, 8.831], [2.109, 6.927, 8.569], [10.08, 1.79, 8.426], [6.185, 6.756, 10.58], [6.416, 6.373, 9.039], [4.412, 10.348, 8.388], [3.906, 3.559, 7.908], [4.159, 0.345, 6.852], [8.512, 0.409, 11.991], [7.492, 8.569, 12.144], [9.396, 4.462, 7.149], [4.275, 2.337, 12.703], [4.321, 0.782, 10.697], [6.806, 7.455, 6.543], [1.114, 6.364, 7.437], [6.284, 1.548, 8.923], [2.072, 2.208, 9.026], [2.573, 7.153, 5.408], [4.028, 4.717, 9.029], [5.128, 5.672, 8.376], [0.086, 3.64, 10.244], [10.169, 8.133, 9.663], [6.64, 1.864, 7.357], [7.368, 5.939, 6.287], [9.493, 3.04, 12.704], [1.883, 0.065, 13.926], [1.604, 3.372, 12.378], [10.087, 0.141, 11.641], [9.496, 8.738, 6.615], [3.752, 9.564, 5.96], [1.523, 3.654, 6.916], [4.441, 0.771, 12.292], [0.563, 2.235, 9.62], [4.378, 4.026, 10.452], [0.493, 5.216, 5.22], [-0.046, 5.361, 12.221], [6.892, 3.44, 7.08], [3.197, -0.006, 12.984], [9.544, 8.254, 8.176], [1.056, 6.641, 5.845], [9.376, 6.982, 10.465], [10.043, 9.441, 10.579], [0.47, 1.228, 10.881], [3.296, 7.754, 7.824], [2.926, 1.389, 6.699], [8.011, 1.134, 6.96], [0.423, -0.092, 13.089], [4.917, 3.725, 11.939], [10.473, 7.84, 5.663], [5.292, 7.533, 5.927], [9.605, 1.288, 6.932], [10.063, 10.273, 6.55], [5.383, 0.38, 9.554], [0.107, 3.94, 6.212], [7.954, 8.522, 6.073], [10.096, 2.412, 5.823], [6.68, 7.169, 12.064], [3.23, 1.809, 18.532], [8.072, 9.155, 15.472], [1.904, 3.611, 20.618], [8.624, 0.11, 22.0], [6.961, 2.017, 16.833], [4.622, 7.116, 20.424], [3.377, 0.112, 22.009], [6.038, 1.862, 20.899], [5.537, 7.194, 16.631], [1.939, 8.918, 16.991], [1.879, 1.729, 16.953], [9.874, 3.614, 20.413], [0.472, 0.059, 16.751], [9.873, 0.113, 20.417], [4.673, 1.865, 22.376], [5.773, 8.788, 18.781], [4.623, 0.116, 20.421], [0.79, 5.362, 20.899], [0.521, 3.518, 16.692], [8.145, 3.998, 17.346], [6.067, 0.107, 16.911], [9.872, 7.113, 20.414], [1.903, 7.114, 20.619], [2.989, 3.443, 16.594], [9.921, 1.865, 22.374], [7.481, 8.863, 22.423], [7.48, 5.358, 22.428], [7.012, 8.709, 16.978], [6.038, 8.862, 20.901], [2.423, 5.404, 14.955], [5.592, 3.551, 16.802], [2.23, 1.862, 22.435], [9.77, 7.279, 18.234], [9.807, 0.098, 18.352], [3.169, 5.277, 18.407], [2.231, 8.863, 22.434], [0.617, 8.854, 18.762], [3.375, 7.112, 22.011], [7.152, 0.112, 20.608], [4.623, 3.62, 20.424], [1.903, 0.112, 20.621], [0.277, 7.527, 16.53], [0.79, 1.862, 20.903], [5.76, 1.893, 18.799], [6.748, 5.337, 16.877], [5.72, 5.415, 18.728], [9.922, 8.858, 22.374], [8.626, 7.109, 22.0], [9.801, 3.468, 18.23], [7.479, 1.86, 22.422], [4.528, 0.105, 18.304], [4.311, 7.121, 18.325], [0.789, 8.861, 20.902], [1.872, 5.231, 16.804], [7.153, 3.612, 20.609], [3.152, 0.093, 16.766], [7.897, 6.096, 12.469], [7.45, 2.254, 15.048], [7.149, 7.11, 20.616], [3.375, 3.612, 22.01], [9.922, 5.36, 22.371], [8.626, 3.61, 21.998], [0.23, 5.412, 18.552], [0.586, 1.833, 18.747], [4.672, 5.363, 22.385], [8.643, 1.638, 17.945], [2.23, 5.363, 22.43], [4.314, 3.523, 18.326], [3.288, 8.888, 18.567], [8.553, 9.059, 18.296], [4.674, 8.865, 22.38], [6.036, 5.36, 20.907], [6.471, 3.49, 11.929], [2.741, 3.441, 14.04], [6.51, 5.311, 14.948], [7.723, 3.798, 13.555], [10.014, 8.815, 14.713], [2.9, 7.14, 16.781], [1.914, 1.443, 14.806], [8.08, 6.798, 17.334], [5.428, 7.356, 13.015], [4.553, 6.325, 14.545]]}, "notes_on_the_results": {"known_limit": "Where our DFT code holds a lanthanide's 4f shell in the core, it uses pslibrary's PAW files with an added f projector. That projector was set by agreement with VASP, so a repeat in VASP isn't wholly independent. "}, "run_times": ["melt and quench of 2 cells with the learned potential PET-MAD, 64 runs (154 atoms): 2,453 to 8,651 s each on 4 vCPUs (AMD EPYC, Intel Xeon).", "r²SCAN relaxation in our DFT code, 128 runs (154 atoms): 119 to 1,497 s each on 16 vCPUs (AMD EPYC, Intel Xeon).", "HSE06 single point in our DFT code, 4 runs (154 atoms): 420 to 805 s each on 16 vCPUs (AMD EPYC, Intel Xeon)."]}